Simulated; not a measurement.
{"formula": "RhAsP", "space_group": "P2_1/c", "property": "band gap", "method": {"name": "HSE06, without phonons or spin–orbit coupling, but for the values that name the coupling", "program": "dft"}, "notes": ["HSE06's band edges were sought on its k-mesh, at points where the ground state's bands lie at or near their edges, and where its own levels pointed to a narrower gap. So a place that symmetry doesn't fix is usually taken from those bands, and is only rough.", "Coordinates of k are in the reciprocal axes of the conventional cell."], "values": {"band_gap_eV": 0.91, "gap_type": "indirect", "valence_top_at": "near k = (0.41, 0.49, −0.55)", "conduction_bottom_at": "near k = (0.13, 0.26, 0.19)", "least_direct_gap_eV": 1.0, "least_direct_gap_at": "zone-boundary point k = (0.5, 0.5, −0.5)", "band_gap_with_spin_orbit_eV": 0.9}, "structure": {"cell": {"a": 5.943, "b": 5.95, "c": 5.999, "beta": 112.81}, "sites": [["Rh", "4e", 0.2179, 0.0088, 0.208], ["As", "4e", 0.3407, 0.6222, 0.1376], ["P", "4e", 0.1587, 0.1281, 0.8199]], "relaxed_in": "r²SCAN", "starting_structure": "a calculated one, made by putting other elements into a structure from the Materials Project or the Crystallography Open Database and relaxing it with the learned potential PET-OMat"}, "ground_state": {"method": "r²SCAN", "program": "dft", "energy_above_hull_meV_per_atom": 0, "band_gap_eV": 0.61, "magnetic_order": "none"}, "notes_on_the_results": {"notes": ["The gap with spin–orbit coupling is HSE06's, less the 0.01 eV that the coupling takes from the gap in r²SCAN on this structure."], "on_the_method": {"known_error": "In our tests on 13 compounds of Ru, Rh or Os without moments, to which it gave under 2.3 eV, HSE06's gap was always wider than the measured one, by 0.35 eV on average."}}, "run_times": {"this_property": ["HSE06 single point with band energies (12 atoms, 80 k-points, bands at 11 k-points): 42 s on 16 vCPUs (AMD EPYC).", "r²SCAN+SOC single point with band energies (12 atoms, 72 k-points, with a search for the band edges over many further k-points): 32 s on 16 vCPUs (AMD EPYC).", "Together these used 20 vCPU-minutes.", "Of these, the runs added for a study of the band edges with spin–orbit coupling (methods run: r²SCAN+SOC) used 8.5 vCPU-minutes.", "A calculation may also rest on runs that weren't added for it."]}}